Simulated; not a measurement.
{"formula": "SnSO4", "space_group": "P-1", "property": "lattice thermal conductivity", "of": {"temperature_K": 600}, "method": {"name": "the phonons' Boltzmann equation with three-phonon, four-phonon and isotope scattering, and wave-like tunnelling between branches, on forces from r²SCAN+rVV10", "program": "The DFT code, phono3py 4.13 and FourPhonon 1.3, with our own scripts for the force constants", "known_error": "In our tests near 300 K, some in PBEsol, crystals that were too anharmonic for this method or had imaginary modes came out at 0.3 to 4 times the measured value."}, "notes": ["The crystal is taken as perfectly ordered, and any mixing of its elements on one kind of site, as in a solid solution, would usually lower the conductivity, and greatly if their masses differ widely.", "An element's sites are numbered in the order in which the structure lists them.", "Wavevectors q are in the reciprocal axes of the conventional cell.", "The values leave out spin–orbit coupling.", "The remaining notes are on the crystal's structure and ground state.", "A crystal with this formula and space group has been made, but this one began from another, predicted structure, and needn't have the same arrangement of atoms.", "The gap in r²SCAN+rVV10 is typically 20 to 30% too narrow, by our tests."], "caution": "Some of these results are doubtful; see the notes after them.", "structure": {"cell": {"a": 4.742, "b": 5.231, "c": 6.97, "alpha": 89.58, "beta": 83.99, "gamma": 86.05}, "sites": [["Sn", "2i", 0.2412, 0.33, 0.2451], ["S", "2i", 0.2562, 0.1203, 0.7408], ["O", "2i", 0.2041, 0.303, 0.5832], ["O", "2i", 0.1168, 0.2315, 0.9213], ["O", "2i", 0.152, 0.8651, 0.6995], ["O", "2i", 0.4318, 0.9258, 0.2492]], "relaxed_in": "r²SCAN+rVV10", "starting_structure": "a calculated one from the Alexandria database"}, "values": {"conductivity_W_per_m_K": null}, "ground_state": {"method": "r²SCAN+rVV10", "program": "dft", "energy_above_hull_meV_per_atom": 63, "magnetic_order": "none"}, "notes_on_the_results": {"notes": ["The conductivity isn't settled, since at 600 K the calculated widths of its phonons are on average 36.1% of their frequencies, counting none as over 100%, and we trust this perturbation theory only up to 8%. Without four-phonon scattering, whose calculated rates are unsure once they are so high, the mean width would be 9.7%. The fitted force constants give no imaginary phonon.", "Much of the heat would pass by tunnelling between modes, which this method overestimates in a crystal of weakly bound layers, chains or molecules. The solution itself came to 0.89 W/(m K), as a mean over directions. That and the figures below may be far off, and count as no values. In our tests, crystals that were too anharmonic mostly came out at 0.4 to 0.9 times their measured conductivities, but CuI at 4 times. The force constants were fitted to the forces in 142 randomly displaced supercells, with Born charges found by perturbation theory with r²SCAN.", "By direction, the solution came to 0.85 W/(m K) along a, 0.81 along b and 1.01 along c, and its principal values are 0.74, 0.90 and 1.03. The lowest lies 37° from b. The lowest isn't settled, since much of it is tunnelling between modes, which this method overestimates across weakly bound layers or chains.", "The heat capacity is 2.52 MJ/(m³ K). In displacements as large as classical thermal motion's, the cubic forces are 18% of the harmonic ones. The strongest bonds set that figure, which says little of a loosely held atom. Over all the modes, most of which carry little heat, the phonons' widths are on average 36.1% of their frequencies, and would be 9.7% without four-phonon scattering. Four-phonon collisions make 55% of the scattering of those that carry the heat.", "Half of the heat is carried by phonons below 71 cm⁻¹, and nine tenths below 639, in a spectrum that reaches 1225 and whose widest gap runs from 653 to 978. Half is carried by free paths of over 0.42 nm, in modes that hold 2.6% of the heat capacity. Half is carried by phonons that are faster than 1.9 km/s, and half by those that live longer than 0.38 ps. These medians follow whichever modes still carry the heat, so more scattering can raise them.", "By frequency, in steps of 200 cm⁻¹ from zero, the shares of the heat are 67, 11, 8, 6, 0 and 7%. By branch, counted from the lowest at each wavevector, the first 6 carry 11, 19, 18, 2, 2 and 1%, and the other 30 together 47%.", "These are the 8 modes with the largest shares of the heat on this mesh of 693 wavevectors, each with its number of equivalent wavevectors, its frequency, speed and lifetime, and their joint share: branch 3 at q = (1/11, 0, 0), ×2, 24 cm⁻¹, 3.8 km/s, 4.6 ps, 5.1%; branch 3 at q = (0, 1/9, 0), ×2, 25 cm⁻¹, 3.4 km/s, 2.8 ps, 2.8%; branch 2 at q = (1/11, 0, 0), ×2, 16 cm⁻¹, 2.5 km/s, 4.7 ps, 2.3%; branch 1 at q = (0, 1/9, 0), ×2, 7 cm⁻¹, 3.1 km/s, 1.7 ps, 1.4%; branch 2 at q = (0, 0, 1/7), ×2, 13 cm⁻¹, 2.0 km/s, 4.0 ps, 1.3%; branch 3 at q = (1/11, −1/9, 0), ×2, 35 cm⁻¹, 3.3 km/s, 1.7 ps, 1.3%; branch 2 at q = (1/11, 0, 1/7), ×2, 23 cm⁻¹, 2.4 km/s, 2.1 ps, 0.9%; branch 2 at q = (1/11, 0, −1/7), ×2, 21 cm⁻¹, 2.5 km/s, 2.1 ps, 0.9%. The modes nearest Γ also stand for the longer waves that the mesh misses, so their shares, and those of the lowest frequencies, depend on the mesh. The four-phonon rates are sampled at random, so the lifetime and share of a mode that is scattered mostly that way can be far off.", "It would be 38% higher without four-phonon scattering, the same with one isotope of each element, and the same by relaxation times, which treat every collision as resisting the flow. Tunnelling between modes gives 83% of it, or 0.74 W/(m K), which is left out of the shares of the heat above. In grains of 100 nm, whose walls scatter every phonon, it is 0.89 W/(m K), or 100% as much. That includes 0.74 W/(m K) of tunnelling, which was calculated again with the walls' scattering added to the modes' widths. Of the heat in those grains, tunnelling aside, half is carried below 79 cm⁻¹ and nine tenths below 640, and the lowest three branches carry 47%. Tunnelling isn't calculated again for the mean values without four-phonon scattering and with one isotope of each element, but is held at 0.74 W/(m K).", "By the fitted force constants, the lowest optical mode at Γ is 59 cm⁻¹, with 62% of its kinetic energy on Sn and 34% on O (14% on O4 and 13% on O1); and the lowest mode of the waves that double the cell, at q = (0, 0, 1/2), is 35 cm⁻¹, with 53% of its kinetic energy on Sn, 32% on O and 15% on S. Under 40 cm⁻¹ the fit can be off by tens of cm⁻¹, and can hide a weak instability. A mode can be low because its atoms are heavy, so these shares needn't show which atom is held most loosely.", "At 600 K its phonons are strongly damped. Heat then also shifts their frequencies, which is left out, and can change the value by a third or more. The widths and the four-phonon share may be too high, and the conductivity too low, since the crystal has stiff bonds, with phonons up to 1225 cm⁻¹, and where such bonds swing, as in a molecular ion, this method can overstate four-phonon scattering.", "A separate calculation of its harmonic spectrum, by frozen waves, found no imaginary mode at its own wavevectors.", "The remaining notes are on the crystal's structure and ground state.", "Another structure of this formula, a measured one (COD 2106908) in space group Pnma, lies 9 meV per atom below the crystal."]}, "run_times": {"this_property": ["Drawing of randomly displaced supercells: 2 s on 4 vCPUs (AMD EPYC).", "r²SCAN+rVV10 single point, 40 runs: from 24 s (48 atoms, 4 k-points) to 43 s (36 atoms, 9 k-points) on 4 vCPUs (Intel Xeon), summing to 22 min.", "r²SCAN+rVV10 single point, 106 runs: from 5 s (48 atoms, 6 k-points) to 31 s (60 atoms, 2×2×2 k-mesh) on 16 vCPUs, summing to 21 min.", "r²SCAN DFPT permittivity and Born charges with their ground state (12 atoms, 60 k-points, further k-points of its own for the field's response): 17 s on 16 vCPUs (Intel Xeon).", "phono3py and FourPhonon, phonon Boltzmann transport with three-phonon scattering and randomly sampled four-phonon processes, after a fit of force constants to given forces (12 atoms, 693 three-phonon q-points): 6.6 min on 16 vCPUs (AMD EPYC).", "Together these used 8.8 vCPU-hours."]}}